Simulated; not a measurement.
{"formula": "Pd4SnSb12", "space_group": "Im-3", "property": "plasma frequency and Fermi velocity", "method": {"name": "r²SCAN+rVV10", "program": "The DFT code and BoltzTraP2 26.3.1", "known_error": "In our tests on 28 metals, its plasma frequencies missed the measured ones by 13% in the median and were mostly too high, most of all in the magnets Fe and FeSn, at 1.7 and 2.6 times the measured."}, "notes": ["BoltzTraP2 interpolated the bands from 213 irreducible k-points. The sums over the Fermi surface are at 300 K, without spin–orbit coupling. The plasma frequency is Drude's, unscreened. All electrons are taken to have one mean free path λ, which isn't calculated. Correlations that make electrons heavier are left out."], "values": {"plasma_frequency_eV": 3.78, "rms_fermi_velocity_1e5_m_per_s": 5.46, "resistivity_times_mean_free_path_1e-16_ohm_m2": 19.9}, "structure": {"cell": {"a": 9.491}, "sites": [["Pd", "8c", 0.25, 0.25, 0.25], ["Sn", "2a", 0, 0, 0], ["Sb", "24g", 0, 0.1523, 0.3408]], "relaxed_in": "r²SCAN+rVV10", "starting_structure": "a calculated one from the Alexandria database"}, "ground_state": {"method": "r²SCAN+rVV10", "program": "dft", "energy_above_hull_meV_per_atom": 69, "magnetic_order": "none"}, "notes_on_the_results": {"notes": ["On their own k-mesh, these sums have 0.46 states per eV and atom at the Fermi level."]}, "run_times": {"this_property": ["r²SCAN+rVV10 single point with band energies, 7 runs (17 atoms, 5×5×5 k-mesh): from 15 s (bands at 18 k-points) to 70 s (bands at 320 k-points) on 16 vCPUs (Intel Xeon), summing to 4.3 min.", "BoltzTraP2, band interpolation and Boltzmann transport, 4 runs (17 atoms, 9 bands): from 4 s (18 irreducible k-points) to 6 s (213 irreducible k-points) on 4 vCPUs (AMD EPYC), summing to 19 s.", "Together these used 70 vCPU-minutes."]}}